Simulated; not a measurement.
{"material": "P3₁21 GeO₂(10-10) on P6₃/mmc Ru(10-11)", "what": "A dielectric film's permittivity, and the inverse capacitance of its ideal interface, calculated in r²SCAN+rVV10", "check_against_measurements": "The interface capacitance from this method failed its check against measurements, so it is only an ideal, abrupt interface's and shouldn't be taken for a real device's. On six measured capacitors it did worse than guessing, being about 60 m²/F too low for two of amorphous Al₂O₃, for which sapphire stood in, and from 7 too low to 9 too high for the others. The permittivities were far better than guessing, but also missed the bars that were set beforehand: the static one through a few crystals with soft modes, and the electronic one narrowly.", "cell": {"method": "Both lattices are from r²SCAN+rVV10 in VASP, and the electrode is strained to fit the film. This is the pair's smallest fit, whose faces needn't be those that would grow. The learned potential PET-MAD, with D3's dispersion, relaxed 32 placings and chose the endings and how the two lie. r²SCAN+rVV10 in our DFT code then relaxed the stack to 0.01 eV/Å, within any symmetry that it nearly had, and with the electrode's last 3 Å held where that potential left it. The DFT runs have no spin. It wasn't searched for unstable modes, and nothing tests whether the two would react.", "film": {"bulk_lattice_lengths_A": [4.927, 4.927, 5.651], "atoms": 90, "thickness_between_outer_atoms_A": 19.9, "plane_at_the_interface_before_relaxing": "4 O"}, "electrode": {"bulk_lattice_lengths_A": [2.699, 2.699, 4.267], "atoms": 40, "thickness_between_outer_atoms_A": 8.3, "plane_at_the_interface_before_relaxing": "8 Ru", "strain_in_the_plane": "+4.7% and +1.3%"}, "shortest_distance_across": "2.08 Å, from the electrode's Ru to the film's O"}, "definitions": "The permittivity is along the film's normal. For a film of thickness t, 1/C per area is t/(ε ε₀) plus this one interface's inverse capacitance, and a capacitor's other interface adds its own. t counts from where the film would begin if all its atoms had the density of its middle, and each Å by which that plane is moved into the film adds 11.29/ε m²/F. A negative value only means that the film acts thinner than t. The added oxide thickness is the same quantity in Å of SiO₂. The electrode's imperfect screening is included. A small part of that, the Fermi level's rise within its bands, was worked out from its levels outside the program. Here t counts from 1.01 Å above the electrode's highest atom. Our DFT code's own output counts t from the input's dielectric_boundary, midway between the two sides, and lacks that small part, so it prints another value.", "with_relaxed_ions": {"method": "r²SCAN+rVV10, on 5×3 k-points with 0.15 eV of Gaussian smearing. A charged sheet over the film draws in 3×10¹² electrons per cm², and the values come from a straight line through the potential's change in the film. The ions relax in its field, at 0 K, with the film free along its normal and in shear but clamped in its plane. Constant forces cancel those that the first relaxation left.", "program": "Our DFT code (PAW, 500 eV)", "known_error": "The permittivity was a median of 4% from measurements at room temperature, on 39 crystals, but four of the five measured above 30 came out 18 to 110% too high. The inverse capacitance failed its check, and in trials on about 40 stacks a thicker film, a tighter relaxation or an electrode's finer k-mesh moved it by up to 0.8 m²/F, but for one that then fell into another structure.", "errors_from_the_lines_bend_and_any_leak_alone": {"permittivity": 0.04, "inverse_capacitance_m2_per_F": 0.1}, "static_permittivity": 6.44, "inverse_interface_capacitance_m2_per_F": -0.8, "added_oxide_thickness_A": -0.3}, "with_frozen_ions": {"method": "r²SCAN+rVV10, on 5×3 k-points with 0.15 eV of Gaussian smearing. A charged sheet over the film draws in 3×10¹² electrons per cm², and the values come from a straight line through the potential's change in the film. The ions are frozen.", "program": "Our DFT code (PAW, 500 eV)", "known_error": "The permittivity was 5% too high on average, against 36 measured crystals. This inverse capacitance wasn't compared with measurements. A k-mesh twice as fine moved it by up to 0.3 m²/F on ten electrodes. VASP repeated it within 0.5 on five of the six stacks that had a value in both codes.", "errors_from_the_lines_bend_and_any_leak_alone": {"permittivity": 0.009, "inverse_capacitance_m2_per_F": 0.1}, "electronic_permittivity": 2.99, "inverse_interface_capacitance_m2_per_F": -2.3, "added_oxide_thickness_A": -0.8}, "bulk_crystal": {"method": "The dielectric response of the film's bulk crystal in r²SCAN+rVV10, along the film's normal, at 0 K and in a fixed cell", "program": "our DFT code", "known_error": "Against measurements, the electronic value was 5% too high on average (41 crystals). The static one was a median of 5% off (43), but up to 60% too high where a mode is soft, and over three times too high in rutile.", "pressure_at_this_lattice_GPa": -0.1, "static_permittivity": 6.02, "electronic_permittivity": 2.99}, "structure": {"about": "As relaxed above. The first 90 atoms are the film's.", "cell_in_the_plane_A": [[0.0, 5.651], [-9.855, 0.0]], "symbols": "O Ge O O O Ge Ge O O O Ge O O O Ge Ge O O O Ge O O O Ge Ge O O O Ge O O O Ge Ge O O O Ge O O O Ge Ge O O O Ge O O O Ge Ge O O O Ge O O O Ge Ge O O O Ge O O O Ge Ge O O O Ge O O O Ge Ge O O O Ge O O O Ge Ge O O Ru Ru Ru Ru Ru Ru Ru Ru Ru Ru Ru Ru Ru Ru Ru Ru Ru Ru Ru Ru Ru Ru Ru Ru Ru Ru Ru Ru Ru Ru Ru Ru Ru Ru Ru Ru Ru Ru Ru Ru", "positions_A": "-1.56 0.37 35.55; -5.80 1.72 34.67; -1.04 3.20 35.57; -4.15 1.29 34.30; -3.30 4.25 34.17; -1.66 4.53 34.63; -4.11 5.50 33.26; -0.81 4.89 33.11; -1.57 2.12 33.12; -3.44 0.35 31.75; -2.37 1.75 31.63; -3.25 3.21 31.27; -1.24 1.31 30.37; -0.57 4.21 29.94; -3.84 3.72 29.71; -1.38 -0.05 29.28; -3.02 5.08 28.99; -3.66 2.30 28.70; -0.77 0.47 27.73; -4.68 1.84 27.36; -0.73 3.24 27.00; -3.64 1.34 26.06; -3.02 4.20 25.67; -1.36 3.72 25.45; -3.83 -0.05 25.00; -0.55 5.11 24.76; -1.18 2.33 24.41; -3.20 0.44 23.46; -2.20 1.83 23.09; -3.19 3.21 22.70; -1.15 1.35 21.79; -0.56 4.21 21.37; -3.81 3.73 21.16; -1.35 -0.02 20.72; -3.01 5.15 20.53; -3.65 2.38 20.06; -0.75 0.53 19.17; -4.70 1.79 18.80; -0.29 3.30 18.35; -3.79 1.40 17.38; -2.71 4.46 17.50; -1.11 3.98 16.99; -3.52 -0.05 16.38; -0.34 5.43 16.26; -1.20 2.80 15.68; -6.48 0.37 35.55; -0.87 1.72 34.67; -5.96 3.20 35.57; -9.08 1.28 34.30; -8.23 4.25 34.17; -6.58 4.53 34.63; -9.04 5.50 33.26; -5.74 4.89 33.11; -6.50 2.13 33.12; -8.37 0.35 31.75; -7.30 1.75 31.63; -8.18 3.21 31.27; -6.16 1.31 30.38; -5.49 4.21 29.94; -8.77 3.72 29.71; -6.31 -0.05 29.28; -7.95 5.08 28.99; -8.59 2.30 28.69; -5.70 0.47 27.73; -9.60 1.84 27.36; -5.65 3.24 27.00; -8.57 1.34 26.05; -7.94 4.21 25.69; -6.29 3.72 25.45; -8.75 -0.05 25.00; -5.48 5.12 24.77; -6.10 2.32 24.42; -8.14 0.46 23.45; -7.13 1.84 23.10; -8.12 3.26 22.78; -6.10 1.33 21.79; -5.47 4.18 21.43; -8.75 3.72 21.22; -6.29 5.58 20.76; -7.94 5.09 20.50; -8.53 2.26 20.28; -5.60 0.35 19.22; -9.42 1.78 18.86; -5.84 3.08 18.39; -8.21 1.16 17.77; -7.78 4.20 16.47; -6.21 3.43 16.73; -8.45 0.30 16.25; -5.10 4.65 16.07; -6.14 1.98 15.70; -0.53 4.39 6.00; -3.26 4.39 6.30; -1.65 2.98 7.90; -4.31 2.98 8.24; -2.81 4.39 9.92; -0.55 2.97 10.27; -4.00 2.98 11.93; -1.72 4.33 12.30; -0.13 2.94 13.91; -2.76 2.97 14.26; -5.46 0.15 6.00; -8.19 0.15 6.30; -6.58 4.39 7.90; -9.24 4.39 8.24; -7.74 0.15 9.94; -5.49 4.38 10.28; -8.93 4.38 11.96; -6.66 0.13 12.34; -5.02 4.41 13.91; -7.75 4.34 14.19; -0.53 1.56 6.00; -3.26 1.56 6.30; -1.65 0.15 7.90; -4.31 0.15 8.24; -2.82 1.57 9.92; -0.56 0.16 10.29; -4.03 0.17 11.93; -1.68 1.61 12.29; -0.18 0.11 13.93; -2.82 0.19 14.11; -5.46 2.98 6.00; -8.19 2.98 6.30; -6.58 1.56 7.90; -9.24 1.56 8.24; -7.75 2.98 9.92; -5.49 1.58 10.28; -8.91 1.55 11.97; -6.62 3.02 12.30; -5.04 1.64 13.93; -7.72 1.52 14.30"}, "run_times": ["structure search with the learned potential PET-MAD and D3 (130 atoms): 375 s on 16 vCPUs (Intel Xeon).", "r²SCAN+rVV10 relaxation of the stack in our DFT code (130 atoms): 718 s on 16 vCPUs (AMD EPYC).", "r²SCAN+rVV10 gating of the stack with frozen ions in our DFT code (130 atoms): 533 s on 32 vCPUs (AMD EPYC).", "r²SCAN+rVV10 gating of the stack with relaxed ions in our DFT code (130 atoms): 2,344 s on 60 vCPUs (Intel Xeon).", "r²SCAN+rVV10 dielectric response of the bulk crystal in our DFT code (9 atoms): 50 s on 16 vCPUs (AMD EPYC)."]}